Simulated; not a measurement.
{"formula": "Cd2TeSe", "space_group": "R3m", "property": "relaxed structure and formation energy", "method": {"name": "r²SCAN+rVV10", "program": "dft", "known_error": "On compounds with a large volume per atom in our tests, it missed measured formation enthalpies by 0.06 eV per atom and volumes by 1.7% on average. Its competing phases and elements may have used any of our builds. Put on one zero, their energies agreed within 0.13 meV per atom in nine of ten, but about one magnetic run in fifty ended in another state."}, "notes": ["A learned potential took the relaxation's first steps, and DFT finished it. No distortion of lower symmetry was looked for, except any that an order of spins or orbitals brings, so the crystal may be unstable against one.", "The values with spin–orbit coupling rest on a further run, with no atom moved. All the others leave it out.", "The hull is built from a list of measured and predicted phases of these elements, in the same method. Most of those were relaxed by a learned potential and then loosely by DFT, which in a few left the potential's cell as it was.", "A label such as Cd1 counts that element's sites, in the structure's order.", "The formation energy is relative to hcp Cd, trigonal Te and trigonal Se.", "The relaxed crystal is itself among the listed phases, one from the Materials Project.", "Without spin–orbit coupling, a narrow gap in r²SCAN+rVV10 of a compound of Sb, Te, Hg or Tl can be too wide as well as too narrow.", "With spin–orbit coupling a gap in r²SCAN+rVV10 is usually too narrow, so it needn't be nearer the real one than the gap without."], "caution": "Some of these results are doubtful; see the notes after them.", "structure": {"cell": {"a": 4.462, "c": 21.862}, "sites": [["Cd", "3a", 0, 0, 0], ["Cd", "3a", 0, 0, 0.4894], ["Te", "3a", 0, 0, 0.6184], ["Se", "3a", 0, 0, 0.1207]], "relaxed_in": "r²SCAN+rVV10", "before_relaxation": {"source": "a calculated one from the Alexandria database", "space_group": "R3m", "cell": {"a": 4.532, "c": 22.191}, "sites": [["Cd", "3a", 0, 0, 0], ["Cd", "3a", 0, 0, 0.4902], ["Te", "3a", 0, 0, 0.619], ["Se", "3a", 0, 0, 0.1208]]}}, "values": {"formation_energy_eV_per_atom": -0.602, "energy_above_hull_meV_per_atom": 19, "cohesive_energy_eV_per_atom": 2.57, "band_gap_eV": 0.62, "gap_is_direct": true, "least_direct_gap_eV": 0.62, "density_g_per_cm3": 5.7, "volume_Å3_per_atom": 31.41, "magnetic_order": "none", "formation_energy_with_spin_orbit_eV_per_atom": -0.597, "band_gap_with_spin_orbit_eV": 0.37, "least_direct_gap_with_spin_orbit_eV": 0.37, "dimensions_of_bonding": 3, "is_polar": true, "nearest_neighbours_Å": {"Cd–Se": 2.64, "Cd–Te": 2.78}, "neighbours": {"Cd1": "1 Se at 2.64 Å and 3 Te at 2.78 Å [CdSeTe₃ tetrahedron]", "Cd2": "3 Se at 2.69 Å and 1 Te at 2.82 Å [CdSe₃Te tetrahedron]", "Te": "4 Cd (3 at 2.78 and 1 at 2.82 Å)", "Se": "4 Cd (1 at 2.64 and 3 at 2.69 Å)"}, "lowest_mixture_of_other_formulas": [{"formula": "CdSe", "space_group": "P6_3mc", "share_of_atoms": 0.5, "formation_energy_eV_per_atom": -0.726, "structure_is_from": "the Materials Project"}, {"formula": "CdTe", "space_group": "F-43m", "share_of_atoms": 0.5, "formation_energy_eV_per_atom": -0.517, "structure_is_from": "the Materials Project"}], "energy_above_that_mixture_meV_per_atom": 19}, "notes_on_the_results": {"notes": ["With a gap as narrow as this crystal's, r²SCAN+rVV10 can put the wrong valley lowest, as it does in Ge.", "Through its 3 Te and 1 Se, Cd1 shares corners with 12 Cd (Cd–Se/Te–Cd 107 to 112°). Through its 1 Te and 3 Se, Cd2 shares corners with 12 Cd (Cd–Se/Te–Cd 107 to 112°).", "Another structure of this formula, one from the Materials Project in space group P-4m2, lies 5 meV per atom below the crystal, which counts as a tie, and has nearly the same volume.", "No moments survive from a start with parallel spins.", "The band gap is direct, at Γ."]}, "run_times": {"relaxation_and_ground_state": ["The learned potential PET-MAD, first guess at the structure, which DFT may not use (4 atoms): 14 s on 4 vCPUs (Intel Xeon).", "r²SCAN+rVV10 single point, 4 runs (4 atoms): from 6 s (108 k-points) to 10 s (392 k-points) on 4 vCPUs (AMD EPYC), summing to 33 s.", "r²SCAN+rVV10 relaxation (4 atoms, 196 k-points, 5 steps): 11 s on 4 vCPUs (AMD EPYC).", "r²SCAN+rVV10 single point with band energies, 2 runs (4 atoms, 196 k-points): 8 s (bands at 3 k-points) and 9 s (bands at 98 k-points) on 4 vCPUs (AMD EPYC).", "r²SCAN+rVV10+SOC single point with band energies (4 atoms, 108 k-points, bands at 6 k-points): 13 s on 4 vCPUs (AMD EPYC).", "r²SCAN+rVV10+SOC single point with band energies (4 atoms, 108 k-points, with a search for the band edges over many further k-points): 7 s on 16 vCPUs (AMD EPYC).", "Together these used 7.7 vCPU-minutes."]}}